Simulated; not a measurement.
{"formula": "K4Ge2O[B4O8(OH)]2", "space_group": "C2/c", "property": "orbital make-up of the electronic states", "method": {"name": "r²SCAN, with Löwdin's projections of the states", "program": "our DFT code", "known_error": "In our tests on 61 crystals, our DFT code and VASP agreed within 0.05 eV on a centre and 1 point on a share nine times in ten, but another choice of orbitals often changes a share by 10 to 60% of itself, and typically moves a centre by 0.1 eV, or by 0.3 for an early metal's d and 0.7 for a metal's p."}, "notes": ["Our DFT code projects the states on free atoms' orbitals, made orthogonal by Löwdin's method, and our own script averages over energy, so counts and shares are approximate.", "A shell's centre is the mean energy of the middle 80% of its filled states, over all its element's atoms, and its marks are the means around their 10% and 90% points. Its count includes its share of the bonds, so a formally empty shell has one too.", "What a shell has below the lowest energy that is counted, as in the 2s bands of N, O and F, is left out, so its count can be short.", "Energies are from the valence-band top, and states are counted down to −12 eV, or −17 for K 3p and Ge 4s. A shell may have gaps between its marks, so its centre is a mean and needn't be a level. Weight in a distant band can pull a mark far out, and the centre too.", "The shares of the highest filled and the lowest empty state are means over any states that are degenerate with them. Those within 0.3 eV can differ, since a flatter band nearby can outweigh that state.", "The remaining notes are on the crystal's structure and ground state.", "The gap in r²SCAN is typically 20 to 30% too narrow, by our tests."], "caution": "Some of these results are doubtful; see the notes after them.", "structure": {"cell": {"a": 12.112, "b": 6.809, "c": 19.9, "beta": 92.91}, "sites": [["K", "8f", 0.1338, 0.0884, 0.4867], ["K", "8f", 0.1394, 0.3285, 0.2978], ["Ge", "8f", 0.0233, 0.1427, 0.6746], ["H", "8f", 0.1015, 0.4314, 0.9264], ["B", "8f", 0.1072, 0.2016, 0.1143], ["B", "8f", 0.1183, 0.4575, 0.0271], ["B", "8f", 0.1505, 0.4707, 0.6461], ["B", "8f", 0.2042, 0.2248, 0.8502], ["O", "4e", 0, 0.9836, 0.25], ["O", "8f", 0.0296, 0.0362, 0.113], ["O", "8f", 0.0776, 0.3645, 0.1563], ["O", "8f", 0.0944, 0.2859, 0.8496], ["O", "8f", 0.1086, 0.2639, 0.0416], ["O", "8f", 0.1169, 0.473, 0.462], ["O", "8f", 0.1318, 0.3055, 0.6913], ["O", "8f", 0.1392, 0.4013, 0.575], ["O", "8f", 0.2199, 0.1314, 0.1361], ["O", "8f", 0.2306, 0.0326, 0.8412]], "relaxed_in": "r²SCAN", "starting_structure": "a calculated one from the Materials Project"}, "values": {"filled_shells": {"K 3p": {"electrons_per_atom": 6.0, "centre_eV": -11.4, "lower_mark_eV": -11.6, "upper_mark_eV": -11.2}, "Ge 4s": {"electrons_per_atom": 0.6, "centre_eV": -8.24, "lower_mark_eV": -9.3, "upper_mark_eV": -4.8}, "Ge 4p": {"electrons_per_atom": 1.0, "centre_eV": -4.9, "lower_mark_eV": -7.5, "upper_mark_eV": -2.3}, "H 1s": {"electrons_per_atom": 0.4, "centre_eV": -7.21, "lower_mark_eV": -8.5, "upper_mark_eV": -4.3}, "B 2p": {"electrons_per_atom": 1.1, "centre_eV": -5.05, "lower_mark_eV": -7.5, "upper_mark_eV": -2.5}, "O 2p": {"electrons_per_atom": 5.0, "centre_eV": -3.1, "lower_mark_eV": -7.2, "upper_mark_eV": -0.8}}, "shares_within_0.3_eV_of_the_valence_band_top_percent": {"O 2p": 97, "B 2p": 1, "the rest": 2}, "shares_within_0.3_eV_of_the_conduction_band_bottom_percent": {"Ge 4s": 24, "O 2p": 16, "B 2p": 3, "Ge 4p": 1, "H 1s": 1, "the rest": 56}, "shares_of_the_highest_filled_state_percent": {"O 2p": 98, "B 2p": 1, "the rest": 1}, "shares_of_the_lowest_empty_state_percent": {"Ge 4s": 19, "O 2p": 12, "B 2p": 2, "H 1s": 1, "Ge 4p": 1, "the rest": 65}}, "ground_state": {"method": "r²SCAN", "program": "our DFT code", "energy_above_hull_meV_per_atom": 0, "magnetic_order": "none"}, "notes_on_the_results": {"notes": ["The highest energy at which K 3p holds most of the states is −11.17 eV, and the next band begins 1.80 eV above that.", "The rest of the states lies in shells that aren't named, such as most elements' outer s, or in no orbital, as between the atoms. At the conduction-band bottom it is so large that the named shells are a poor description. Most metals' empty p shells aren't projected on, so their neighbours' counts and shares take in part of that weight."]}, "run_times": {"this_property": ["Our DFT code, r²SCAN single point with density of states (70 atoms, 75 k-points, 300-point k-mesh for the density of states): 5.0 min on 16 vCPUs (AMD EPYC)."]}}